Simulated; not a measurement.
{"formula": "Ta14NbMo", "space_group": "Cmmm", "property": "optical response and colour of a metal", "method": {"name": "r²SCAN", "program": "dft", "known_error": "In our tests on 21 metals, its reflectance near 633 nm missed the measured one by 4 percentage points in the median, but by 19 to 28 in copper, TiN and AuAl₂, and in an earlier test by 38 in VN."}, "notes": ["The spectrum is that of independent particles, without local fields or spin–orbit coupling. The free electrons' damping isn't calculated, but taken as 0.1 eV. The transitions between bands are smeared by 0.1 eV, and their lifetimes, which would smooth peaks and dips, are left out.", "A reflectance is a flat surface's at normal incidence, and the colour is that of its mirror reflection in daylight. They and ε are means over polarisations. The film is free-standing and has that mean ε, and the sunlight is AM1.5G. The sphere is far smaller than the wavelength, and a value for a range is a mean over photon energy. The dip is the lowest clear local minimum from 390 to 750 nm, and its place is only rough.", "The lowest plasmon is taken as the first energy at which ε₁ rises through zero with an ε₂ under 2, or under 5 if that zero is sharp. The strongest peak of energy loss can lie far higher. Over 8 eV ε₁ often grazes zero, so the plasmon can be many eV wide, and another zero could have counted. Its energy hasn't been tested against measurement."], "structure": {"cell": {"a": 6.591, "b": 9.331, "c": 9.299}, "sites": [["Ta", "2a", 0, 0, 0], ["Ta", "2b", 0.5, 0, 0], ["Ta", "4e", 0.25, 0.25, 0], ["Ta", "4f", 0.25, 0.25, 0.5], ["Ta", "8n", 0, 0.2517, 0.2466], ["Ta", "8o", 0.246, 0, 0.2574], ["Nb", "2c", 0.5, 0, 0.5], ["Mo", "2d", 0, 0, 0.5]], "relaxed_in": "r²SCAN", "starting_structure": "a calculated one from the Alexandria database"}, "values": {"unscreened_plasma_energy_of_free_electrons_eV": 6.65, "least_unscreened_plasma_energy_over_polarisations_eV": 5.58, "polarisation_of_plasmon_and_onset": "along a", "lowest_plasmon_eV": 22.17, "interband_onset_eV": null, "reflectance_percent": {"450 nm": 45, "550 nm": 41, "633 nm": 49, "650 nm": 53}, "permittivity_at_633_nm": {"ε1": -3.0, "ε2": 9.3}, "dip_in_reflectance": {"wavelength_nm": 550, "reflectance_percent": 41}, "interband_ε2": {"0.5 eV": 89, "0.75 eV": 29, "1 eV": 14, "1.25 eV": 9.9, "1.5 eV": 8.6, "2 eV": 8.9, "3 eV": 16, "5 eV": 15}, "plasmonic_quality_−ε1/ε2_at_633_nm": 0.33, "colour_CIELAB": {"L*": 71, "a*": 6, "b*": -3, "C*": 6}, "sunlight_absorbed_by_an_opaque_piece_percent": 32, "daylight_through_a_10_nm_film_percent": 37, "width_of_hyperbolic_range_eV": 0.0, "absorption_of_a_small_sphere_in_water_um2_per_um3": {"400 to 700 nm": 17, "700 to 1350 nm": 4.2}, "mean_interband_ε2_from_800_to_2500_nm": 23}, "ground_state": {"method": "r²SCAN", "program": "dft", "energy_above_hull_meV_per_atom": 15, "magnetic_order": "none"}, "notes_on_the_results": {"notes": ["The free electrons' plasma energy is 6.65 eV (7.9 along a, 6.2 along b and 5.6 along c). The plasmon is given for light polarised along a, where the crystal conducts best. That polarisation's ε₁ first rises through zero at 2.10 eV, but with an ε₂ of 11 that is too damped to count as a plasmon. The lowest zero that is sharp, or has little loss, is the plasmon at 22.17 eV.", "Up to 8 eV, the mean ε₂ of the transitions between bands has local peaks of 17 at 3.2 eV and 22 at 5.6 eV. For light polarised along a, the ε₂ of the transitions between bands is already over 1 at 0.3 eV, the lowest energy that is looked at, so no onset is given. A clear window, in which it stays under 1 just above the plasmon, is looked for only where the plasmon lies under 5 eV.", "Between 0.5 and 5 eV, a small sphere of it in water absorbs with its most prominent peak at 1.95 eV, where its cross-section for each volume is 23 μm² per μm³ and ε is −3.3 + 8.7i for the polarisation that absorbs most. By 5 eV that cross-section has risen further, to 30. The sphere's plasmon needs ε₁ near −3.5 and a small ε₂.", "From 5.48 eV to 5.54 eV, ε₁ is negative for one polarisation and positive for another. But to count as hyperbolic it has to be larger in size than ε₂ in both, and no such range is 0.05 eV wide. Within that stretch it comes nearest at 5.51 eV, where ε is 0.82 + 20i along a, −0.80 + 21i along b and −0.92 + 22i along c."]}, "run_times": {"this_property": ["r²SCAN single point with independent-particle optics (16 atoms, 240 k-points, 120-point k-mesh for the optics, 274 bands, k·p interpolation between the k-points): 93 s on 16 vCPUs (AMD EPYC)."]}}